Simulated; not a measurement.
{"material": "amorphous Si₅₁Al₄₉ oxynitride with 12% N", "nominal_atomic_percent": {"Al": 18.45, "N": 7.48, "O": 54.86, "Si": 19.2}, "how_its_cells_were_made": "The learned potential PET-MAD-S 1.6 cooled 6 melts of about 100 atoms (starting temperature 3800 to 4300 K) at 84 to 95 K/ps, with its pressure corrected to DFT's, to 45% of their starting temperature, and then to 300 K in a few ps. VASP, in r²SCAN+rVV10 without spin, then relaxed each glass's atoms and volume at 0 K. Springs kept the hot anions from pairing. So fast a quench leaves more disorder than a real glass has, and the composition may really crystallise or unmix.", "cell": "Number 3 of 6. One cell's values scatter about the glass's.", "atoms_in_the_cell": {"Al": 19, "N": 7, "O": 56, "Si": 19}, "structure": {"method": "A learned potential's quench, last relaxed in r²SCAN+rVV10 by our DFT code.", "cubic_cell_side_angstrom": 10.506, "positions_angstrom": {"Al": [[6.56, 8.71, 10.36], [4.99, 9.35, 8.22], [1.96, 8.31, 7.39], [1.96, 1.86, 1.6], [9.87, 3.49, 0.25], [3.75, 0.29, 6.2], [7.75, 3.06, 7.86], [8.49, 7.9, 1.44], [6.8, 6.79, 6.94], [3.77, 7.91, 0.73], [8.11, 5.62, 10.04], [7.21, 2.73, 10.5], [7.67, 2.68, 2.9], [0.87, 9.27, 1.5], [8.74, 0.43, 0.96], [3.12, 9.83, 2.94], [9.42, 9.26, 6.4], [1.12, 9.68, 4.75], [0.7, 7.22, 10.24]], "N": [[1.29, 2.99, 0.09], [7.74, 4.47, 3.17], [7.44, 1.38, 4.23], [3.67, 2.3, 1.9], [7.42, 1.36, 7.19], [9.38, 10.14, 8.05], [9.36, 5.11, 0.85]], "O": [[2.06, 8.18, 0.57], [9.33, 0.11, 2.62], [5.24, 6.25, 7.49], [4.71, 10.42, 2.28], [0.97, 8.66, 8.87], [10.18, 7.97, 1.07], [2.6, 6.74, 7.37], [3.98, 6.76, 5.1], [1.32, 2.52, 3.04], [5.63, 8.67, 4.21], [3.64, 4.48, 6.6], [7.91, 1.05, 9.9], [0.79, 3.28, 7.99], [9.5, 2.44, 3.84], [10.13, 0.14, 5.1], [7.13, 6.21, 5.33], [8.94, 3.52, 6.69], [10.31, 10.35, 0.17], [8.71, 7.65, 6.94], [2.06, 0.13, 1.62], [0.79, 3.58, 5.43], [5.11, 4.41, 2.06], [6.8, 9.58, 8.83], [5.78, 6.46, 3.12], [3.25, 1.93, 6.02], [7.81, 5.71, 8.13], [7.48, 7.21, 0.13], [8.43, 6.79, 2.9], [8.78, 2.37, 1.25], [8.6, 3.48, 9.42], [9.75, 6.66, 9.28], [3.75, 8.07, 2.62], [10.41, 5.57, 6.96], [1.27, 8.98, 3.2], [7.95, 9.47, 5.35], [2.85, 10.18, 4.72], [3.75, 3.85, 4.19], [6.65, 4.6, 0.08], [1.29, 0.79, 8.78], [10.44, 4.85, 3.33], [5.53, 0.23, 5.58], [3.87, 4.36, 10.28], [4.79, 8.78, 9.97], [5.99, 8.5, 6.81], [5.68, 2.89, 5.76], [3.27, 2.47, 8.76], [4.87, 1.05, 10.39], [7.63, 9.45, 1.08], [3.39, 9.33, 7.25], [4.82, 6.58, 0.57], [6.08, 2.8, 8.94], [1.58, 5.72, 10.13], [6.42, 2.06, 1.59], [2.51, 4.71, 1.94], [4.78, 0.62, 7.9], [0.71, 8.74, 6.19]], "Si": [[4.05, 3.26, 5.66], [4.69, 7.42, 3.81], [5.14, 5.03, 0.57], [7.14, 5.9, 3.78], [9.31, 6.41, 7.76], [4.74, 1.82, 8.98], [9.06, 0.83, 4.05], [9.12, 5.23, 2.47], [3.73, 3.8, 2.6], [0.33, 3.38, 3.91], [4.92, 1.29, 1.5], [10.47, 3.95, 6.76], [3.87, 6.08, 6.65], [1.68, 2.35, 8.96], [6.62, 1.54, 5.69], [6.38, 9.3, 5.45], [0.19, 10.12, 9.08], [2.33, 4.53, 0.32], [7.87, 0.28, 8.42]]}}, "density": {"method": "The volume that VASP's r²SCAN+rVV10 gave after the learned potential's quench.", "known_error": "It was 4% from the measured density (root mean square) in 45 oxide glasses and dense films.", "g_per_cm3": 2.92}, "thermal_conductivity": {"method": "Calculated by the harmonic theory of Allen and Feldman, in r²SCAN+rVV10 without spin, by our plane-wave PAW DFT code. That relaxed the cell's atoms again at its volume, to 0.003 eV/Å, and found its force constants by perturbation theory, at 500 eV and Γ. They were interpolated to 4×4×4 wavevectors, with the long-ranged forces of the Born charges. A mode's diffusivity sums its couplings to the others by the heat flux, and we gave that sum's delta function a Gaussian's standard deviation of 1.5 meV, which is four spacings of the lower half of the modes. The modes have Bose–Einstein statistics, and the structure is frozen at every temperature. Anharmonicity, the long free paths of sound waves, any electrons' heat and a film's interfaces are left out.", "known_error": "It usually reads low, and it failed its check on films. For about 55 bulk oxide glasses at room temperature, it gave a median 0.8 of the measured value, and 0.65 to 1.1 for eight in ten. About a quarter of those were measured as diffusivities, which we multiplied by our own heat capacities. For 19 oxide and nitride films the median was 0.8 too, but that range was 0.5 to 1.6, and it predicted the changes between one laboratory's films no better than assuming none. In–Zn and In–Ga–Zn oxides read 0.45 to 0.75, and no oxide of Hf or Zr could be checked. Other temperatures are nearly unchecked, and the cold values can be much lower still, as Si₃N₄'s was at 100 K.", "at_300_k_w_per_m_k": 1.26, "along_x_y_and_z_at_300_k_w_per_m_k": [1.29, 1.22, 1.27], "by_temperature_w_per_m_k": {"100 K": 0.509, "150 K": 0.788, "200 K": 0.996, "250 K": 1.15, "300 K": 1.26, "400 K": 1.41, "500 K": 1.49, "600 K": 1.55}}, "dielectric_response": {"method": "Perturbation theory in r²SCAN+rVV10 by our DFT code, on a shifted 2×2×2 mesh, with the ions' part from the harmonic modes at Γ. One soft mode can dominate that part in a cell.", "known_error": "These weren't themselves checked against measurements. In 356 oxide cells both constants were a median 2% above those of a method in VASP, whose static constant erred by about 25% against measured oxides. That one was 1.6 to 1.8 times too high for five of nine films with much La or Zr, and only 0.4 to 0.6 of the four highest measured constants, those of Nb₂O₅, SrTa₂O₆, LaLuO₃ and a bismuth borate.", "electronic_dielectric_constant": 2.76, "static_dielectric_constant": 7.04, "mean_born_charges_e": {"Al": 2.82, "N": -2.09, "O": -1.78, "Si": 3.21}}, "run_times": ["r²SCAN+rVV10 relaxation, perturbation theory with a field and Allen–Feldman sums in our DFT code (101 atoms): 381 s on 16 vCPUs (Intel Xeon)."]}